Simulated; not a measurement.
{"formula": "Ca2MgAl2Si3O12", "space_group": "P-1", "property": "spin–orbit splittings at the band edges", "method": {"name": "r²SCAN with spin–orbit coupling", "program": "dft", "known_error": "In our tests on 11 semiconductors with no atom heavier than tellurium, r²SCAN's split-off energies were typically 5% under the measured ones (in Carrier and Wei, arXiv:cond-mat/0403409), while its gaps are usually too narrow, and its spin splittings have had only one test against measurement (Sakano et al., arXiv:1205.3005)."}, "notes": ["The bands, and so the gap, were made self-consistent with spin–orbit coupling, with no atom moved.", "The crystal has an inversion, which with time reversal keeps every level twofold, so no band's spins are split.", "Coordinates of k are in the reciprocal axes of the conventional cell.", "The remaining notes are on the crystal's structure and ground state.", "The gap in r²SCAN is typically 20 to 30% too narrow, by our tests."], "caution": "The crystal's structure or ground state is in some doubt; see the notes after the results.", "values": {"r²SCAN_gap_without_the_coupling_eV": 5.86, "r²SCAN_gap_with_the_coupling_eV": 5.86, "valence_top_at": "near k = (−0.17, 0.17, 0.17)", "conduction_bottom_at": "Γ", "valence_spin_splitting_meV": 0, "valence_spin_splitting_coefficient_α_eV_Å": 0, "conduction_spin_splitting_meV": 0, "conduction_spin_splitting_coefficient_α_eV_Å": 0}, "structure": {"cell": {"a": 6.505, "b": 6.546, "c": 10.558, "alpha": 78.29, "beta": 77.72, "gamma": 84.21}, "sites": [["Ca", "2i", 0.1887, 0.3094, 0.3766], ["Ca", "2i", 0.1953, 0.2963, 0.8707], ["Mg", "2i", 0.4049, 0.0947, 0.1257], ["Al", "2i", 0.314, 0.6105, 0.6079], ["Al", "2i", 0.4115, 0.0844, 0.6212], ["Si", "2i", 0.1147, 0.8113, 0.3624], ["Si", "2i", 0.1221, 0.7996, 0.8608], ["Si", "2i", 0.3076, 0.6238, 0.1139], ["O", "2i", 0.1096, 0.1059, 0.0896], ["O", "2i", 0.1233, 0.096, 0.5943], ["O", "2i", 0.1234, 0.6821, 0.2411], ["O", "2i", 0.1269, 0.6518, 0.7529], ["O", "2i", 0.1574, 0.6303, 0.4877], ["O", "2i", 0.1737, 0.6324, 0.9956], ["O", "2i", 0.2997, 0.9739, 0.3239], ["O", "2i", 0.3054, 0.9663, 0.806], ["O", "2i", 0.3885, 0.3903, 0.1647], ["O", "2i", 0.395, 0.3516, 0.6534], ["O", "2i", 0.4769, 0.7989, 0.0698], ["O", "2i", 0.4806, 0.8192, 0.5636]], "relaxed_in": "r²SCAN", "starting_structure": "a calculated one from the Materials Project"}, "ground_state": {"method": "r²SCAN", "program": "dft", "energy_above_hull_meV_per_atom": 6, "magnetic_order": "none"}, "notes_on_the_results": {"notes": ["Without the coupling, neither edge is a threefold level that lies clear of the other bands, so no split-off energy is given.", "The remaining notes are on the crystal's structure and ground state.", "Learned potentials relaxed some other structures of this formula and put them higher, and DFT didn't calculate them, so one may still be lower."]}, "run_times": {"this_property": ["r²SCAN+SOC single point with band energies (40 atoms, 24 k-points, with a search for the band edges over many further k-points): 38 s on 16 vCPUs (AMD EPYC)."]}}